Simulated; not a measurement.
{"formula": "FeRu2Ir", "space_group": "Pnma", "property": "plasma frequency and Fermi velocity", "method": {"name": "r²SCAN", "program": "The DFT code and BoltzTraP2 26.3.1", "known_error": "In our tests on 28 metals, its plasma frequencies missed the measured ones by 13% in the median and were mostly too high, most of all in the magnets Fe and FeSn, at 1.7 and 2.6 times the measured."}, "notes": ["BoltzTraP2 interpolated the bands from 2940 irreducible k-points. The sums over the Fermi surface are at 300 K, without spin–orbit coupling. The plasma frequency is Drude's, unscreened. All electrons are taken to have one mean free path λ, which isn't calculated. Correlations that make electrons heavier are left out.", "These are the figures of the magnetic order that is given, and can change much with that order.", "The remaining notes are on the crystal's structure and ground state.", "r²SCAN puts the magnetic metals Cr, Fe and Co too low in energy beside many of their compounds, so one that has been made can seem unstable, most of all where that element is among its competing phases.", "r²SCAN can give a metal moments that are too large, or that the real one lacks, and can choose the wrong order."], "values": {"plasma_frequency_eV": 3.17, "rms_fermi_velocity_1e5_m_per_s": 2.45, "resistivity_times_mean_free_path_1e-16_ohm_m2": 13.3, "lowest_plasma_frequency_eV": 2.73, "highest_plasma_frequency_eV": 3.83, "resistivity_times_mean_free_path_along_best_axis_1e-16_ohm_m2": 10.0, "resistivity_times_mean_free_path_along_worst_axis_1e-16_ohm_m2": 17.7}, "structure": {"cell": {"a": 4.666, "b": 4.277, "c": 10.66}, "sites": [["Fe", "4c", 0.0834, 0.25, 0.0635], ["Ru", "4c", 0.0897, 0.25, 0.8185], ["Ru", "4c", 0.0966, 0.25, 0.5607], ["Ir", "4c", 0.0761, 0.25, 0.3123]], "relaxed_in": "r²SCAN", "starting_structure": "a calculated one from the Alexandria database"}, "ground_state": {"method": "r²SCAN", "program": "dft", "energy_above_hull_meV_per_atom": 118, "magnetic_order": "antiferromagnetic"}, "notes_on_the_results": {"notes": ["The plasma frequency is 3.83 eV along b, 2.83 along a and 2.73 along c, with a root mean square of 3.17. On their own k-mesh, these sums have 0.85 states per eV and atom at the Fermi level.", "The resistivity times λ is 10.0 × 10⁻¹⁶ Ω m² along b, 14.5 along a and 17.7 along c, with a harmonic mean of 13.3."]}, "run_times": {"this_property": ["r²SCAN single point with band energies, 20 runs (16 atoms, 480 k-points, spin-polarised): from 33 s (bands at 72 k-points) to 5.3 min (bands at 367 k-points) on 16 vCPUs, summing to 50 min.", "BoltzTraP2, band interpolation and Boltzmann transport, 5 runs (16 atoms, 24 bands): from 6 s (72 irreducible k-points) to 57 s (2,940 irreducible k-points) on 4 vCPUs, summing to 90 s.", "Together these used 13 vCPU-hours."]}}